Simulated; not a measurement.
{"formula": "Sr2IrZn", "space_group": "Amm2", "property": "plasma frequency and Fermi velocity", "method": {"name": "r²SCAN", "program": "The DFT code and BoltzTraP2 26.3.1", "known_error": "In our tests on 28 metals, its plasma frequencies missed the measured ones by 13% in the median and were mostly too high, most of all in the magnets Fe and FeSn, at 1.7 and 2.6 times the measured."}, "notes": ["BoltzTraP2 interpolated the bands from 335 irreducible k-points. The sums over the Fermi surface are at 300 K, without spin–orbit coupling. The plasma frequency is Drude's, unscreened. All electrons are taken to have one mean free path λ, which isn't calculated. Correlations that make electrons heavier are left out."], "caution": "The crystal's structure or ground state is in some doubt; see the notes after the results.", "values": {"plasma_frequency_eV": 3.42, "rms_fermi_velocity_1e5_m_per_s": 5.43, "resistivity_times_mean_free_path_1e-16_ohm_m2": 23.8, "lowest_plasma_frequency_eV": 2.46, "highest_plasma_frequency_eV": 4.39, "resistivity_times_mean_free_path_along_best_axis_1e-16_ohm_m2": 15.2, "resistivity_times_mean_free_path_along_worst_axis_1e-16_ohm_m2": 43.5}, "structure": {"cell": {"a": 4.397, "b": 4.55, "c": 11.13}, "sites": [["Sr", "2a", 0, 0, 0], ["Sr", "2b", 0.5, 0, 0.2827], ["Ir", "2a", 0, 0, 0.6934], ["Zn", "2b", 0.5, 0, 0.5902]], "relaxed_in": "r²SCAN", "starting_structure": "a calculated one from the Alexandria database"}, "ground_state": {"method": "r²SCAN", "program": "dft", "energy_above_hull_meV_per_atom": 51, "magnetic_order": "none"}, "notes_on_the_results": {"notes": ["The plasma frequency is 4.39 eV along a, 3.14 along b and 2.46 along c, with a root mean square of 3.42. On their own k-mesh, these sums have 0.42 states per eV and atom at the Fermi level.", "The resistivity times λ is 15.2 × 10⁻¹⁶ Ω m² along a, 26.8 along b and 43.5 along c, with a harmonic mean of 23.8.", "The remaining notes are on the crystal's structure and ground state.", "The crystal lies 51 meV per atom above another structure of this formula, one from OQMD in space group R3m."]}, "run_times": {"this_property": ["r²SCAN single point with band energies, 3 runs (4 atoms, 420 k-points): from 13 s (bands at 125 k-points) to 21 s (bands at 320 k-points) on 4 vCPUs (AMD EPYC), summing to 50 s.", "BoltzTraP2, band interpolation and Boltzmann transport, 2 runs (4 atoms, 2 bands): 3 s (335 irreducible k-points) and 4 s (125 irreducible k-points) on 4 vCPUs (AMD EPYC).", "Together these used 3.8 vCPU-minutes."]}}